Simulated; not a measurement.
{"formula": "Mg6Co2In", "space_group": "Immm", "property": "magnetocrystalline anisotropy and orbital moments", "method": {"name": "r²SCAN with spin–orbit coupling, in the projected form, by second variation, summed by tetrahedra", "program": "dft", "known_error": "On 20 ferromagnetic metals in our tests, given their measured structures and orders, it had the measured easy direction for 16 and the anisotropy constant within a factor of two for 10, but another order can reverse its sign. r²SCAN has no unique form for spins that can tilt. On 60 random magnets with small cells, in the DFT code but with smearing, older PAW data and coarser k-meshes, the spin–orbit part in its multicollinear form, which we trust less, differed from the projected form's by a median of 21%, and had the other sign for 6. In the projected form, second variation came within 10% of self-consistent runs for 56 of the 58 of those that had both."}, "notes": ["The anisotropy is for 0 K, and includes the dipolar energy. We haven't tested the orbital moments against measurements.", "An element's sites are numbered as they come in the structure.", "The remaining notes are on the crystal's structure and ground state.", "r²SCAN puts the magnetic metals Cr, Fe and Co too low in energy beside many of their compounds, so one that has been made can seem unstable, most of all where that element is among its competing phases.", "r²SCAN can give a metal moments that are too large, or that the real one lacks, and can choose the wrong order."], "structure": {"cell": {"a": 8.2, "b": 9.048, "c": 9.295}, "sites": [["Mg", "8l", 0, 0.2013, 0.1757], ["Mg", "8m", 0.2873, 0, 0.2502], ["Mg", "8n", 0.3141, 0.2836, 0], ["Co", "4e", 0.139, 0, 0], ["Co", "4i", 0, 0, 0.3829], ["In", "2b", 0, 0.5, 0.5], ["In", "2d", 0.5, 0, 0.5]], "relaxed_in": "r²SCAN", "starting_structure": "a calculated one from the Alexandria database"}, "values": {"anisotropy_constant_MJ_per_m3": 0.049, "anisotropy_energy_meV_per_magnetic_atom": 0.027, "easy_axis": "c", "hard_axis": "a", "direction_is_clear_of_the_k_point_error": true, "spin_magnetisation_T": 0.17, "orbital_moments_μB": {"spins along c": {"Co1": 0.079, "Co2": 0.057}, "spins along b": {"Co1": 0.083, "Co2": 0.068}}}, "ground_state": {"method": "r²SCAN", "program": "dft", "energy_above_hull_meV_per_atom": 96, "magnetic_order": "ferromagnetic"}, "notes_on_the_results": {"notes": ["Spin–orbit coupling is added to the collinear state by second variation. In r²SCAN the spin moments within atomic spheres are Mg3 −0.04, Co1 1.53, Co2 1.45 μB.", "The easiest direction is c. Spins along b cost 0.0266 meV per magnetic atom more, and along a, the hardest, 0.1414. The barrier between the first two is K = 0.049 MJ/m³, to within about 0.009 from the k-points and how they are summed.", "In meV per magnetic atom, the energy along b less that along c is made of +0.0128 from spin–orbit coupling in second variation with smearing, +0.0025 from removing the smearing and +0.0114 from the dipolar fields between the atoms (without a sample's shape). Half the change in each element's spin–orbit energy is Mg −0.0014, Co +0.0173, In −0.0021. That splits what two elements cause together equally between them, and would add up to the first part if second order were exact.", "Orbital moments are means over a site's atoms, projected on orthogonalised (Löwdin) atomic orbitals, in second variation, and positive where parallel to the atom's spin.", "The anisotropy field 2|K|/M would be 0.73 T and the hardness 1.47, but no field, magnetic hardness or energy product is given as a value where μ₀M is under 0.2 T.", "The dipolar part is summed over the spin density of the run without spin–orbit coupling. It leaves out each atom's field on itself, taking an atom to be all the points that lie nearest to it. With touching spheres as the atoms, it would be +0.0140 meV per magnetic atom, in place of +0.0114.", "In its projected form, r²SCAN sees the spin density only along the direction that is being tested, so a tilt of the spins away from that direction has no exchange field.", "The finest k-mesh has 864 points. The directions' energies are summed on it by tetrahedra, which have no smearing but converge more slowly with the k-mesh. The density, the spin and orbital moments and the elements' shares have a Gaussian smearing of 0.1 eV. The PAW data and the cutoff, of 561 eV, are the defaults of the DFT code."]}, "run_times": {"this_property": ["r²SCAN single point (18 atoms, 108 k-points, spin-polarised): 31 s on 8 vCPUs (Intel Xeon).", "NumPy and SciPy, dipolar sum over the spin density: 12 s on 8 vCPUs (Intel Xeon).", "r²SCAN single point with force-theorem magnetic anisotropy, continued from the converged state (18 atoms, 108 k-points, 864-point k-mesh for the non-self-consistent bands, spin-polarised): 3.0 min on 8 vCPUs (Intel Xeon).", "Together these used 30 vCPU-minutes."]}}